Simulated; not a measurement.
{"film": "amorphous In–Zn oxide (In:Zn = 5:1)", "defect": "an oxygen vacancy", "method": "Plane-wave PAW DFT in VASP 6.6.1, with the potentials In_d, Ga_d_GW, Zn, O and H, at 450 eV, in a periodic amorphous cell of about 72 metal atoms, made self-consistent at the one k-point (¼, ¼, ¼). Each run begins with a rough one in PBEsol, which in a charged cell gives a BRMIX warning, as it starts from neutral atoms. Every run is a single point at a structure that r²SCAN relaxed in our DFT code, in a cell that a learned potential had quenched. A defect's structure is a minimum from a search about one site. It needn't be the lowest there, nor its charge the stable one. The cell has one defect for about 100 O, and a uniform background cancels any charge. Its O are matched to the perfect film's by the least movement, which also names any vacant site, and a distance from the defect is from the nearest of that site and its H. The O K edge is the absorption of X-rays by one O's 1s electron, in the dipole approximation, as the mean of three polarisations. The cell is made self-consistent, without spin, with a whole 1s electron or half of one taken from that O and from the cell, in the meta-GGA r²SCAN or LAK. With that density held, the empty levels are found at four special k-points. A line's energy is its level, plus the cost in total energy of the whole hole in the same functional, plus one constant for each method, which puts crystalline ZnO's highest peak at 537.6 eV, the median of seven published spectra, which span 1.1 eV. Lines are Gaussians, 1 eV wide at half height, and there are no vibrations or excitations of a second electron. Everything is for 528 to 548 eV. The edge is where the cross-section first reaches 0.25 Mb, the mean energy is weighted by it, and a peak is a maximum that stands out by 3% of the highest. An initial-state shift is the depth of r²SCAN's 1s level with no hole, less the mean in the perfect cell. For that, the levels of the half of the atoms that lie furthest from the defect are aligned with the perfect cell's. The O is the hydroxyl's, or at a vacancy the one within 4 Å whose level the vacancy changes most, up or down. It's compared with the O at the same site of the perfect film. A film's spectrum would be the mean over all its O. The initial-state shifts aren't corrected for the charged defect's periodic images or background. In, Ga and Zn count as bonded to O within 2.65, 2.35 and 2.5 Å, and to H within 2.45, 2.2 and 2.25, and H to O within 1.3.", "film's_making": "The film is modelled by 7 cubic, periodic and stoichiometric cells of 174 atoms, with no surface and no hydrogen of their own. A learned potential cooled each from a melt, at 30 K/ps from 1,900 to 700 K, at no pressure. Most compositions were cooled more slowly, but those like this one then tend to crystallise. 1 more of this film's cells was dropped for beginning to crystallise. r²SCAN relaxed the cells to zero pressure, though a cube keeps a shear stress of about 1 GPa, and aged them: it put a vacancy (neutral, and +2) or a proton at each O, or a hydride beside each metal atom, relaxed, undid that and relaxed again, and kept any form that was over 0.04 eV lower with no O–O or metal–metal bond. A wider search can still find lower ones. A sputtered or ALD film isn't made so, and its structure may differ.", "known_errors": "At three sites in r²SCAN with a whole hole, a 3×3×3 mesh in place of the four k-points changed the cross-section by 1% on average, and moved the edge and peaks by at most 0.1 eV, though a faint peak can come or go. No larger cell was tried, and no second code has repeated a spectrum.", "lab_check": "Six measured peaks of crystalline β-Ga₂O₃, In₂O₃ and Mg(OH)₂ were compared with our nearest ones. On the scale that we had fixed beforehand, from the highest peaks of ZnO and MgO, r²SCAN's with a whole hole were 1.0 eV off on average, or 30% of the peaks' spacing, which misses our bar of 15%. That matched different peaks of MgO, so after seeing the spectra we set the scale here on ZnO alone. On it the miss is 0.5 eV (15%) with a whole hole in either functional, which is no fresh test. Half a hole does as well on the oxides, but gives no separate first peak in the hydroxide. The heights weren't checked, and we found no measured spectrum of a film like these or of a defect.", "series": "O K edges: oxygen vacancies in amorphous In–Zn oxide (In:Zn = 5:1)", "cell": {"name": "cell 6, site 133", "atoms_with_no_defect": "In60 Zn12 O102", "side_Å": 13.24, "film's_density_g/cm³": 6.63}, "charge": "+2", "metals_about_the_vacant_site_in_the_perfect_film": "In4", "atoms_within_4_Å_of_the_defect_or_described_below,_by_their_numbers_in_this_cell,_xyz_in_Å": "the vacant site: 0.00 0.00 0.00; In 30: 0.46 -2.02 -0.35; O 129: -1.55 -1.41 -0.24; O 156: 1.48 1.75 -0.66; In 12: -2.27 0.33 0.79; O 171: 1.17 -0.96 -2.12; O 116: -1.24 1.97 1.22; In 13: 0.35 1.13 -2.35; O 124: 2.40 -1.38 0.27; In 47: 0.63 2.90 1.02; In 16: 2.56 0.19 1.82; O 75: -0.23 -2.88 1.59; O 96: 1.17 -0.82 3.04; O 92: -1.16 -0.18 -3.16; O 127: -3.19 0.69 -1.11; O 73: 1.48 1.87 2.69; O 87: -2.44 -1.23 2.35; In 25: -2.71 -1.33 -2.00; In 31: -0.70 -1.71 3.35; In 7: 3.32 -1.31 -1.67; O 123: -1.05 2.64 -2.73", "O": "atom 129", "is": "the most changed O within 4 Å", "neighbours_(and_how_many_O_each_metal_has)": "In at 2.10 Å (5 O), In at 2.11 Å (6 O), In at 2.14 Å (5 O), In at 2.34 Å (6 O)", "from_the_defect_Å": 2.11, "in_the_perfect_film": "In at 2.08 Å (6 O), In at 2.09 Å (5 O), In at 2.12 Å (6 O), In at 2.53 Å (7 O)", "moved_from_there_Å": 0.8, "initial-state_shift_in_r²SCAN_eV": 0.71, "of_which_the_change_from_the_perfect_film_eV": 0.86, "absorption_in_the_perfect_film": {"cross-section_in_Mb_at_every_0.5_eV_from_528_eV": {"r²SCAN, whole hole": "0.00 0.00 0.00 0.00 0.01 0.04 0.12 0.27 0.49 0.73 0.85 0.92 0.80 0.56 0.45 0.47 0.57 0.66 0.67 0.72 0.80 0.79 0.73 0.71 0.68 0.60 0.52 0.51 0.52 0.45 0.38 0.36 0.36 0.35 0.33 0.32 0.30 0.29 0.29 0.29 0.29", "r²SCAN, half a hole": "0.00 0.00 0.00 0.01 0.04 0.09 0.18 0.33 0.54 0.72 0.90 0.99 0.83 0.62 0.53 0.57 0.65 0.67 0.70 0.83 0.93 0.91 0.87 0.85 0.85 0.78 0.71 0.68 0.63 0.55 0.48 0.47 0.45 0.42 0.39 0.36 0.34 0.33 0.33 0.32 0.32", "LAK, whole hole": "0.00 0.00 0.00 0.00 0.02 0.06 0.15 0.29 0.49 0.67 0.77 0.86 0.78 0.57 0.46 0.48 0.55 0.63 0.65 0.69 0.77 0.75 0.70 0.70 0.65 0.57 0.50 0.49 0.50 0.45 0.38 0.35 0.35 0.35 0.33 0.32 0.30 0.29 0.29 0.29 0.29"}, "peaks_in_eV_(and_Mb)": {"r²SCAN, whole hole": "533.5 (0.92), 538.2 (0.81)", "r²SCAN, half a hole": "533.4 (1.00), 538.1 (0.94)", "LAK, whole hole": "533.6 (0.87), 538.1 (0.77)"}, "edge_eV": {"r²SCAN, whole hole": 531.45, "r²SCAN, half a hole": 531.26, "LAK, whole hole": 531.37}, "mean_energy_eV": {"r²SCAN, whole hole": 538.44, "r²SCAN, half a hole": 538.58, "LAK, whole hole": 538.46}}, "absorption_with_the_defect": {"cross-section_in_Mb_at_every_0.5_eV_from_528_eV": {"r²SCAN, whole hole": "0.00 0.00 0.00 0.00 0.00 0.02 0.07 0.16 0.35 0.70 1.07 1.25 1.19 0.97 0.70 0.54 0.47 0.41 0.42 0.46 0.45 0.50 0.60 0.65 0.62 0.56 0.52 0.48 0.47 0.49 0.51 0.46 0.46 0.48 0.41 0.32 0.30 0.31 0.32 0.34 0.35", "r²SCAN, half a hole": "0.00 0.00 0.00 0.00 0.01 0.05 0.11 0.22 0.39 0.66 0.96 1.28 1.41 1.23 0.94 0.72 0.56 0.52 0.53 0.50 0.51 0.62 0.74 0.76 0.72 0.66 0.60 0.57 0.59 0.62 0.58 0.56 0.61 0.57 0.44 0.38 0.36 0.36 0.37 0.39 0.40", "LAK, whole hole": "0.00 0.00 0.00 0.00 0.01 0.03 0.09 0.18 0.38 0.74 1.06 1.18 1.10 0.91 0.68 0.55 0.47 0.40 0.40 0.43 0.43 0.47 0.56 0.62 0.58 0.54 0.50 0.46 0.45 0.48 0.51 0.47 0.45 0.47 0.40 0.31 0.29 0.31 0.32 0.33 0.34"}, "peaks_in_eV_(and_Mb)": {"r²SCAN, whole hole": "533.6 (1.25), 539.5 (0.65), 542.8 (0.51)", "r²SCAN, half a hole": "533.9 (1.41), 539.3 (0.76), 542.5 (0.62), 544.1 (0.61)", "LAK, whole hole": "533.5 (1.18), 539.5 (0.62), 542.9 (0.51)"}, "edge_eV": {"r²SCAN, whole hole": 531.79, "r²SCAN, half a hole": 531.62, "LAK, whole hole": 531.72}, "mean_energy_eV": {"r²SCAN, whole hole": 538.48, "r²SCAN, half a hole": 538.57, "LAK, whole hole": 538.45}}, "change_from_the_perfect_film_eV": {"edge": {"r²SCAN, whole hole": 0.33, "r²SCAN, half a hole": 0.36, "LAK, whole hole": 0.35}, "mean energy": {"r²SCAN, whole hole": 0.03, "r²SCAN, half a hole": -0.01, "LAK, whole hole": -0.01}}, "run_times": ["r²SCAN ground state, with core levels and field gradients, in VASP, 2 runs (173 to 174 atoms): 717 to 718 s each on 16 vCPUs (AMD EPYC).", "r²SCAN single point with a core hole, and its absorption at that density, in VASP, 2 runs (173 to 174 atoms): 2,084 to 2,184 s each on 16 vCPUs (AMD EPYC).", "r²SCAN single point with half a core hole, and its absorption at that density, in VASP, 2 runs (173 to 174 atoms): 1,563 to 1,986 s each on 16 vCPUs (AMD EPYC, Intel Xeon).", "LAK single point with a core hole, and its absorption at that density, in VASP, 2 runs (173 to 174 atoms): 1,996 to 2,179 s each on 16 vCPUs (AMD EPYC, Intel Xeon).", "LAK ground state, with core levels and field gradients, in VASP, 2 runs (173 to 174 atoms): 874 to 876 s each on 16 vCPUs (Intel Xeon)."]}